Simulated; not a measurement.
{"formula": "AgBr", "space_group": "Fm-3m", "property": "band gap", "method": {"name": "HSE06, without phonons or spin–orbit coupling, but for the values that name the coupling", "program": "dft", "known_error": "In our tests on 80 compounds of Cu or Ag, HSE06 missed the measured gap by 0.35 eV on average, and was usually too narrow."}, "values": {"band_gap_eV": 2.03, "gap_type": "indirect", "valence_top_at": "L", "conduction_bottom_at": "Γ", "least_direct_gap_eV": 3.78, "least_direct_gap_at": "Γ", "band_gap_with_spin_orbit_eV": 1.95}, "measured": ["The measured band gap is 2.69 eV, an indirect gap, at 4.2 K, by optical absorption, on a pure crystal, taken here to be of the form with space group Fm-3m (Joesten, thesis, 1966).", "A measured gap includes the effects of vibrations and of spin–orbit coupling, which usually narrow it, and an optical one is lower again by the exciton's binding. Where the gap is indirect, a value that isn't said to be direct or indirect may be the lowest direct gap.", "Measured: band gap 2.68 eV.", "Measured: band gap 2.71 eV (indirect).", "Measured: band gap 2.5 eV (powder, UV-vis diffuse reflectance).", "Measured on AgBr (phase not stated): smallest direct gap 4.44 eV (4.2 K, exciton peak plus binding energy, optical absorption)."], "structure": {"cell": {"a": 5.785}, "sites": [["Ag", "4a", 0, 0, 0], ["Br", "4b", 0.5, 0.5, 0.5]], "relaxed_in": "r²SCAN", "starting_structure": "a calculated one from the Materials Project"}, "ground_state": {"method": "r²SCAN", "program": "dft", "energy_above_hull_meV_per_atom": 0, "band_gap_eV": 1.29, "magnetic_order": "none"}, "notes_on_the_results": {"notes": ["The gap with spin–orbit coupling is HSE06's, less the 0.08 eV that the coupling takes from the gap in r²SCAN on this structure.", "The remaining notes are on the crystal's structure and ground state.", "The crystal's relaxation began in space group P2_1/m with 4 atoms in the primitive cell, and ended within 0.03 Å of the higher symmetry of space group Fm-3m."]}, "run_times": {"this_property": ["HSE06 single point with band energies (2 atoms, 7×7×7 k-mesh, bands at 2 k-points): 7 s on 16 vCPUs (AMD EPYC).", "r²SCAN+SOC single point with band energies (2 atoms, 6×6×6 k-mesh, with a search for the band edges over many further k-points): 4 s on 4 vCPUs (AMD EPYC).", "Together these used 2.1 vCPU-minutes.", "Of these, the runs added for a study of the band edges with spin–orbit coupling (methods run: r²SCAN+SOC) used 16 vCPU-seconds.", "A calculation may also rest on runs that weren't added for it."]}}